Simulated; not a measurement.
{"formula": "CClF3", "space_group": "Cmc2_1", "property": "orbital make-up of the electronic states", "method": {"name": "r²SCAN+rVV10, with Löwdin's projections of the states", "program": "our DFT code", "known_error": "In our tests on 61 crystals, our DFT code and VASP agreed within 0.05 eV on a centre and 1 point on a share nine times in ten, but another choice of orbitals often changes a share by 10 to 60% of itself, and typically moves a centre by 0.1 eV, or by 0.3 for an early metal's d and 0.7 for a metal's p."}, "notes": ["Our DFT code projects the states on free atoms' orbitals, made orthogonal by Löwdin's method, and our own script averages over energy, so counts and shares are approximate.", "A shell's centre is the mean energy of the middle 80% of its filled states, over all its element's atoms, and its marks are the means around their 10% and 90% points. Its count includes its share of the bonds, so a formally empty shell has one too.", "What a shell has below the lowest energy that is counted, as in the 2s bands of N, O and F, is left out, so its count can be short.", "Energies are from the valence-band top, and states are counted down to −12 eV. A shell may have gaps between its marks, so its centre is a mean and needn't be a level. Weight in a distant band can pull a mark far out, and the centre too.", "The shares of the highest filled and the lowest empty state are means over any states that are degenerate with them. Those within 0.3 eV can differ, since a flatter band nearby can outweigh that state.", "The remaining notes are on the crystal's structure and ground state.", "In a crystal of molecules, the gap in r²SCAN+rVV10 was typically 35 to 45% narrower than by G₀W₀ in our tests."], "caution": "Some of these results are doubtful; see the notes after them.", "values": {"filled_shells": {"C 2p": {"electrons_per_atom": 1.2, "centre_eV": -7.22, "lower_mark_eV": -7.7, "upper_mark_eV": -4.9}, "Cl 3p": {"electrons_per_atom": 5.1, "centre_eV": -0.82, "lower_mark_eV": -4.7, "upper_mark_eV": -0.1}, "F 2p": {"electrons_per_atom": 5.3, "centre_eV": -4.3, "lower_mark_eV": -8.3, "upper_mark_eV": -2.2}}, "shares_within_0.3_eV_of_the_valence_band_top_percent": {"Cl 3p": 89, "F 2p": 9, "C 2p": 1, "the rest": 1}, "shares_within_0.3_eV_of_the_conduction_band_bottom_percent": {"Cl 3p": 33, "C 2p": 20, "F 2p": 7, "the rest": 40}, "shares_of_the_highest_filled_state_percent": {"Cl 3p": 91, "F 2p": 7, "C 2p": 1, "the rest": 1}, "shares_of_the_lowest_empty_state_percent": {"Cl 3p": 32, "C 2p": 17, "F 2p": 7, "the rest": 44}}, "structure": {"cell": {"a": 7.024, "b": 9.472, "c": 4.571}, "sites": [["C", "4a", 0, 0.184, 0], ["Cl", "4a", 0, 0.3636, 0.0986], ["F", "4a", 0, 0.1705, 0.7107], ["F", "8b", 0.1535, 0.1201, 0.1064]], "relaxed_in": "r²SCAN+rVV10", "starting_structure": "a calculated one from the Materials Project"}, "ground_state": {"method": "r²SCAN+rVV10", "program": "our DFT code", "energy_above_hull_meV_per_atom": 19, "magnetic_order": "none"}, "notes_on_the_results": {"notes": ["The rest of the states lies in shells that aren't named, such as most elements' outer s, or in no orbital, as between the atoms. At the conduction-band bottom it is so large that the named shells are a poor description."]}, "run_times": {"this_property": ["Our DFT code, r²SCAN+rVV10 single point with density of states (10 atoms, 150 k-points, 1,200-point k-mesh for the density of states): 21 s on 16 vCPUs (AMD EPYC)."]}}